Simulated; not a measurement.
{"formula": "LaCdB5O10", "space_group": "P2_1/c", "property": "electric field gradients and quadrupole couplings", "method": {"name": "r²SCAN", "program": "dft", "known_error": "In our tests on 74 crystals, 83 quadrupole couplings of various elements lay typically 10% from the measured ones, and within 25% four times in five, though small ones can be far off."}, "notes": ["The gradients are for atoms at rest. Vzz is the tensor's principal value of largest size. A coupling is the size of eQVzz/h, for the isotope's tabulated quadrupole moment Q (Stone, IAEA, INDC(NDS)-0833, 2021). A site's number counts its element's sites in the structure's order.", "The remaining notes are on the crystal's structure and ground state.", "The gap in r²SCAN is typically 20 to 30% too narrow, by our tests."], "caution": "Some of these results are doubtful; see the notes after them.", "values": {"sites": {"La": {"Vzz_1e21_V_per_m2": -14.5, "asymmetry": 0.64, "isotope": "139La", "quadrupole_coupling_size_MHz": 72.4, "highest_NQR_line_MHz": 14.8}, "Cd": {"Vzz_1e21_V_per_m2": 7.4, "asymmetry": 0.75}, "B1": {"Vzz_1e21_V_per_m2": 0.36, "asymmetry": 0.19, "Vzz_axis": "at 48° to its shortest bond (to O)", "isotope": "11B", "quadrupole_coupling_size_MHz": 0.357, "highest_NQR_line_MHz": 0.18}, "B2": {"Vzz_1e21_V_per_m2": 2.51, "asymmetry": 0.32, "Vzz_axis": "at 88° to its shortest bond (to O)", "isotope": "11B", "quadrupole_coupling_size_MHz": 2.46, "highest_NQR_line_MHz": 1.25}, "B3": {"Vzz_1e21_V_per_m2": -0.41, "asymmetry": 0.64, "Vzz_axis": "at 22° to its shortest bond (to O)", "isotope": "11B", "quadrupole_coupling_size_MHz": 0.406, "highest_NQR_line_MHz": 0.216}, "B4": {"Vzz_1e21_V_per_m2": 0.35, "asymmetry": 0.64, "Vzz_axis": "at 87° to its shortest bond (to O)", "isotope": "11B", "quadrupole_coupling_size_MHz": 0.339, "highest_NQR_line_MHz": 0.181}, "B5": {"Vzz_1e21_V_per_m2": 2.57, "asymmetry": 0.15, "Vzz_axis": "at 90° to its shortest bond (to O)", "isotope": "11B", "quadrupole_coupling_size_MHz": 2.52, "highest_NQR_line_MHz": 1.27}, "O1": {"Vzz_1e21_V_per_m2": 8.56, "asymmetry": 0.29, "isotope": "17O", "quadrupole_coupling_size_MHz": 5.3, "highest_NQR_line_MHz": 1.56}, "O2": {"Vzz_1e21_V_per_m2": 8.55, "asymmetry": 0.64, "isotope": "17O", "quadrupole_coupling_size_MHz": 5.29, "highest_NQR_line_MHz": 1.49}, "O3": {"Vzz_1e21_V_per_m2": 5.2, "asymmetry": 0.8, "isotope": "17O", "quadrupole_coupling_size_MHz": 3.22, "highest_NQR_line_MHz": 0.879}, "O4": {"Vzz_1e21_V_per_m2": 8.37, "asymmetry": 0.59, "isotope": "17O", "quadrupole_coupling_size_MHz": 5.18, "highest_NQR_line_MHz": 1.47}, "O5": {"Vzz_1e21_V_per_m2": 8.4, "asymmetry": 0.94, "isotope": "17O", "quadrupole_coupling_size_MHz": 5.2, "highest_NQR_line_MHz": 1.39}, "O6": {"Vzz_1e21_V_per_m2": 7.56, "asymmetry": 0.77, "isotope": "17O", "quadrupole_coupling_size_MHz": 4.68, "highest_NQR_line_MHz": 1.29}, "O7": {"Vzz_1e21_V_per_m2": 7.96, "asymmetry": 0.41, "isotope": "17O", "quadrupole_coupling_size_MHz": 4.93, "highest_NQR_line_MHz": 1.44}, "O8": {"Vzz_1e21_V_per_m2": 8.31, "asymmetry": 0.52, "isotope": "17O", "quadrupole_coupling_size_MHz": 5.14, "highest_NQR_line_MHz": 1.47}, "O9": {"Vzz_1e21_V_per_m2": -6.32, "asymmetry": 0.68, "isotope": "17O", "quadrupole_coupling_size_MHz": 3.91, "highest_NQR_line_MHz": 1.09}, "O10": {"Vzz_1e21_V_per_m2": -9.66, "asymmetry": 0.86, "isotope": "17O", "quadrupole_coupling_size_MHz": 5.98, "highest_NQR_line_MHz": 1.62}}}, "structure": {"cell": {"a": 8.786, "b": 7.904, "c": 12.904, "beta": 131.67}, "sites": [["La", "4e", 0.0435, 0.1772, 0.234], ["Cd", "4e", 0.485, 0.5903, 0.876], ["B", "4e", 0.0847, 0.6729, 0.6012], ["B", "4e", 0.1478, 0.6032, 0.9996], ["B", "4e", 0.2745, 0.0304, 0.0567], ["B", "4e", 0.3405, 0.5795, 0.257], ["B", "4e", 0.4755, 0.1747, 0.908], ["O", "4e", 0.0242, 0.7301, 0.9823], ["O", "4e", 0.0949, 0.1098, 0.9228], ["O", "4e", 0.1259, 0.5533, 0.8902], ["O", "4e", 0.1989, 0.7149, 0.2272], ["O", "4e", 0.2213, 0.5297, 0.6383], ["O", "4e", 0.2954, 0.535, 0.1282], ["O", "4e", 0.313, 0.0744, 0.8067], ["O", "4e", 0.3279, 0.6205, 0.5148], ["O", "4e", 0.4233, 0.1693, 0.4226], ["O", "4e", 0.4501, 0.1416, 0.1408]], "relaxed_in": "r²SCAN", "starting_structure": "a measured one from the Crystallography Open Database"}, "ground_state": {"method": "r²SCAN", "program": "dft", "energy_above_hull_meV_per_atom": 0, "magnetic_order": "none"}, "notes_on_the_results": {"notes": ["By Löwdin's projections, B2's p orbital along the axis of Vzz holds 0.53 electrons, and the two across it 0.63 each on average; B3's p orbital along the axis of Vzz holds 0.59 electrons, and the two across it 0.58 each on average; B5's p orbital along the axis of Vzz holds 0.52 electrons, and the two across it 0.63 each on average. These counts move charge from anions to cations, so they compare only between sites with like neighbours, and to about 0.03 electron. In our tests an imbalance of under 0.2 electron followed the gradient poorly.", "Where the asymmetry is near 1, Vzz's sign and axis say little."]}, "run_times": {"this_property": ["r²SCAN single point with electric field gradients (68 atoms, 75 k-points): 32 s on 16 vCPUs (AMD EPYC).", "r²SCAN single point (68 atoms, 75 k-points): 62 s on 16 vCPUs (AMD EPYC).", "Together these used 25 vCPU-minutes."]}}